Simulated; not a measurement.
{"material": "Y(0001) on Mo-ended Mo₂B(001) (CuAl₂ structure)", "family": "metal films on borides", "design": {"metal": "Y(0001)", "substrate": "Mo2B(001):Mo"}, "interface": "Y(0001) on Mo-ended Mo₂B(001) (CuAl₂ structure)", "metal_structure": "hcp", "model": "A clean film on a clean face, at 0 K. It is strained to a common cell with at least six of its atoms to a layer, and never to a smaller one or a multiple of that, even where the two lattices match, so it usually meets the face at many different sites. The work of adhesion is the work to part them, or twice the metal's surface energy if that is less. The contact angle follows from it by the Young–Dupré equation.", "method": "r²SCAN+rVV10 with PAW at 450 eV, in the DFT code. The learned potential PET-MAD searched for the face's reconstruction and the film's placing, and DFT relaxed the lowest that it found, with the ceramic's lower half held and the film's outer layers rigid. There is no dipole correction. Each material's crystal and surface energy, and an insulator's band edges, were calculated once beforehand, and aren't among this design's timed runs.", "check_against_measurements": {"summary": "The work of adhesion was compared with published wetting, mostly read at second hand (Samsonov 1973, Passerone 2006 and 2007, and others). Nearly all is of liquid drops, whose works were divided by 0.78, the median ratio of the liquids' measured tensions to the calculated surface energies. On 18 pairs, changes were 1.21 J/m² off, against 1.36 for predicting none. All 18 were calculated to wet fully, though 13 were measured at over 90°, perhaps on oxidised faces. Each value is then twice the metal's surface energy, whatever the substrate. With one disputed pair, Cu on TiB₂, the method is no better than predicting no change. The height is unchecked. Those pairs are all on TiB₂, ZrB₂ and HfB₂, so the other borides are unchecked, as are films of Sb, Bi and compounds.", "properties": {"work of adhesion": {"bar": "missed, with an error in a change of 1.21 J/m² where at most 0.45 was allowed, and 55% of signs right where 80% were needed", "least_change_taken_as_resolved": "1.3 J/m²"}}}, "warnings": ["This face's ending names its highest atoms, or an ionic crystal's highest cation, which needn't make up its whole outer plane.", "To fit the cell, the film is strained by over 7% in one direction, far more than a thick film would hold. The work to part is that strained film's, while the metal's surface energy, which sets the contact angle and caps the work of adhesion, is the unstrained one."], "work_of_adhesion_J_per_m2": 2.42, "work_to_part_J_per_m2": 3.4, "work_to_part_before_sides_relax_J_per_m2": 3.72, "work_to_part_by_PET_MAD_J_per_m2": 2.99, "contact_angle_degrees": 0, "metal_surface_energy_J_per_m2": 1.21, "ceramic_surface_energy_mean_of_both_faces_J_per_m2": 3.36, "first_layer_above_highest_ceramic_atom_angstrom": 2.41, "first_layer_to_nearest_ceramic_atom": {"Y–Mo": {"least_angstrom": 2.83, "mean_angstrom": 2.91}, "Y–B": {"least_angstrom": 3.16, "mean_angstrom": 3.97}}, "in_the_top_angstrom_of_a_cell_of_the_bare_face": "4 Mo and 1 B", "area_angstrom2": 91.7, "film_principal_strains": [0.0665, -0.0764], "angle_as_laid_between_film_shortest_in_plane_bond_and_face_shortest_repeat_degrees": 11.3, "k_mesh": [4, 2, 1], "crystals": ["Mo₂B is indexed in I4/mcm, with a = 5.530 Å, c = 4.740 Å, as DFT relaxed it. It started from the Crystallography Open Database's entry 1511240, which PET-MAD relaxed first."], "structure_relaxed_by_PET_MAD": {"cell_angstrom": [[5.53, 5.53, 0.0], [-11.06, 5.53, 0.0], [0.0, 0.0, 30.051]], "elements": ["Mo", "Mo", "Mo", "Mo", "Mo", "Mo", "Mo", "Mo", "Mo", "Mo", "Mo", "Mo", "B", "B", "B", "B", "B", "B", "Mo", "Mo", "Mo", "Mo", "Mo", "Mo", "Mo", "Mo", "Mo", "Mo", "Mo", "Mo", "B", "B", "B", "B", "B", "B", "Mo", "Mo", "Mo", "Mo", "Mo", "Mo", "Mo", "Mo", "Mo", "Mo", "Mo", "Mo", "B", "B", "B", "B", "B", "B", "Mo", "Mo", "Mo", "Mo", "Mo", "Mo", "Mo", "Mo", "Mo", "Mo", "Mo", "Mo", "B", "B", "B", "B", "B", "B", "Y", "Y", "Y", "Y", "Y", "Y", "Y", "Y", "Y", "Y", "Y", "Y", "Y", "Y", "Y", "Y", "Y", "Y", "Y", "Y", "Y", "Y", "Y", "Y", "Y", "Y", "Y", "Y", "Y", "Y", "Y", "Y"], "positions_angstrom": [[-1.976, 4.677, 13.114], [-7.353, 4.426, 13.329], [3.626, 4.308, 13.411], [-4.329, 3.476, 13.304], [-4.473, 9.298, 13.351], [0.85, 3.691, 13.232], [1.967, 6.372, 13.112], [-3.612, 6.742, 13.4], [-9.226, 6.632, 13.346], [-1.209, 2.044, 13.311], [-0.858, 7.376, 13.229], [-6.573, 7.28, 13.354], [-2.764, 2.761, 11.807], [-2.747, 8.291, 11.94], [-8.314, 8.298, 11.952], [-5.443, 5.459, 12.538], [-0.081, 0.064, 12.552], [-0.007, 5.53, 12.238], [0.881, 7.343, 10.892], [-4.639, 7.323, 10.996], [0.898, 1.769, 10.986], [-1.783, 0.879, 10.944], [-1.803, 6.447, 10.894], [-7.308, 6.422, 11.01], [-0.879, 3.714, 10.894], [-6.428, 3.759, 10.98], [-6.421, 9.266, 11.002], [-3.743, 4.646, 10.941], [-3.754, 10.169, 11.011], [1.801, 4.61, 10.901], [-2.763, 2.762, 9.87], [-2.779, 8.321, 9.894], [2.78, 2.738, 9.893], [-5.538, 5.541, 9.662], [0.008, -0.012, 9.662], [0.001, 5.529, 9.641], [-1.828, 4.593, 8.545], [-7.358, 4.593, 8.545], [3.703, 4.593, 8.545], [-4.593, 3.702, 8.545], [-4.593, 9.233, 8.545], [0.938, 3.702, 8.545], [1.828, 6.468, 8.545], [-3.702, 6.468, 8.545], [-9.233, 6.468, 8.545], [-0.938, 1.828, 8.545], [-0.938, 7.358, 8.545], [-6.468, 7.358, 8.545], [-5.53, 5.53, 7.391], [-11.06, 5.53, 7.391], [0.0, 5.53, 7.391], [-2.765, 2.765, 7.383], [-2.765, 8.295, 7.383], [-8.295, 8.295, 7.383], [0.929, 7.368, 6.202], [-4.601, 7.368, 6.202], [0.929, 1.838, 6.202], [-1.838, 0.929, 6.202], [-1.838, 6.459, 6.202], [-7.368, 6.459, 6.202], [-0.929, 3.692, 6.202], [-6.459, 3.692, 6.202], [-6.459, 9.222, 6.202], [-3.692, 4.601, 6.202], [-3.692, 10.131, 6.202], [1.838, 4.601, 6.202], [-2.765, 2.765, 5.5], [-2.765, 8.295, 5.5], [-8.295, 8.295, 5.5], [-5.53, 5.53, 5.506], [-11.06, 5.53, 5.506], [0.0, 5.53, 5.506], [-6.02, 11.603, 15.634], [-3.457, 14.37, 15.861], [-6.98, 15.178, 15.827], [-10.529, 16.028, 15.64], [-13.801, 16.563, 15.921], [-4.055, 17.962, 15.824], [-7.598, 18.761, 15.852], [-11.053, 19.338, 15.946], [-4.511, 12.772, 18.859], [-1.72, 15.564, 18.792], [-5.192, 16.238, 18.788], [-8.662, 16.92, 18.77], [-12.107, 17.606, 18.898], [-7.93, 13.462, 18.81], [-11.366, 14.172, 18.797], [-9.303, 20.388, 18.914], [-6.427, 11.958, 21.709], [-3.662, 14.724, 21.709], [-7.118, 15.415, 21.709], [-10.574, 16.106, 21.709], [-14.031, 16.797, 21.709], [-4.353, 18.18, 21.709], [-7.81, 18.871, 21.709], [-11.266, 19.562, 21.709], [-4.353, 12.65, 24.551], [-1.588, 15.415, 24.551], [-5.044, 16.106, 24.551], [-8.501, 16.797, 24.551], [-11.957, 17.489, 24.551], [-7.81, 13.341, 24.551], [-11.266, 14.032, 24.551], [-9.192, 20.254, 24.551]]}, "structure_relaxed_by_DFT": {"cell_angstrom": [[5.53, 5.53, 0.0], [-11.06, 5.53, 0.0], [0.0, 0.0, 30.051]], "elements": ["Mo", "Mo", "Mo", "Mo", "Mo", "Mo", "Mo", "Mo", "Mo", "Mo", "Mo", "Mo", "B", "B", "B", "B", "B", "B", "Mo", "Mo", "Mo", "Mo", "Mo", "Mo", "Mo", "Mo", "Mo", "Mo", "Mo", "Mo", "B", "B", "B", "B", "B", "B", "Mo", "Mo", "Mo", "Mo", "Mo", "Mo", "Mo", "Mo", "Mo", "Mo", "Mo", "Mo", "B", "B", "B", "B", "B", "B", "Mo", "Mo", "Mo", "Mo", "Mo", "Mo", "Mo", "Mo", "Mo", "Mo", "Mo", "Mo", "B", "B", "B", "B", "B", "B", "Y", "Y", "Y", "Y", "Y", "Y", "Y", "Y", "Y", "Y", "Y", "Y", "Y", "Y", "Y", "Y", "Y", "Y", "Y", "Y", "Y", "Y", "Y", "Y", "Y", "Y", "Y", "Y", "Y", "Y", "Y", "Y"], "positions_angstrom": [[-1.967, 4.753, 13.083], [-7.35, 4.415, 13.262], [3.614, 4.269, 13.38], [-4.289, 3.498, 13.266], [-4.499, 9.317, 13.308], [0.794, 3.681, 13.182], [1.954, 6.309, 13.093], [-3.607, 6.797, 13.372], [-9.244, 6.655, 13.273], [-1.254, 2.041, 13.273], [-0.807, 7.399, 13.18], [-6.553, 7.274, 13.304], [-2.768, 2.765, 11.791], [-2.738, 8.298, 11.92], [-8.324, 8.298, 11.937], [-5.446, 5.473, 12.462], [-0.09, 0.065, 12.49], [-0.005, 5.536, 12.1], [0.889, 7.341, 10.877], [-4.617, 7.301, 10.972], [0.899, 1.762, 10.938], [-1.772, 0.891, 10.908], [-1.815, 6.445, 10.867], [-7.297, 6.424, 10.978], [-0.889, 3.718, 10.878], [-6.428, 3.77, 10.93], [-6.448, 9.293, 10.977], [-3.761, 4.642, 10.902], [-3.766, 10.171, 10.98], [1.816, 4.617, 10.872], [-2.765, 2.764, 9.849], [-2.789, 8.329, 9.874], [2.787, 2.735, 9.867], [-5.54, 5.548, 9.642], [0.008, -0.016, 9.65], [0.001, 5.53, 9.678], [-1.828, 4.593, 8.545], [-7.358, 4.593, 8.545], [3.703, 4.593, 8.545], [-4.593, 3.702, 8.545], [-4.593, 9.233, 8.545], [0.938, 3.702, 8.545], [1.828, 6.468, 8.545], [-3.702, 6.468, 8.545], [-9.233, 6.468, 8.545], [-0.938, 1.828, 8.545], [-0.938, 7.358, 8.545], [-6.468, 7.358, 8.545], [-5.53, 5.53, 7.391], [-11.06, 5.53, 7.391], [0.0, 5.53, 7.391], [-2.765, 2.765, 7.383], [-2.765, 8.295, 7.383], [-8.295, 8.295, 7.383], [0.929, 7.368, 6.202], [-4.601, 7.368, 6.202], [0.929, 1.838, 6.202], [-1.838, 0.929, 6.202], [-1.838, 6.459, 6.202], [-7.368, 6.459, 6.202], [-0.929, 3.692, 6.202], [-6.459, 3.692, 6.202], [-6.459, 9.222, 6.202], [-3.692, 4.601, 6.202], [-3.692, 10.131, 6.202], [1.838, 4.601, 6.202], [-2.765, 2.765, 5.5], [-2.765, 8.295, 5.5], [-8.295, 8.295, 5.5], [-5.53, 5.53, 5.506], [-11.06, 5.53, 5.506], [0.0, 5.53, 5.506], [-6.041, 11.631, 15.583], [-3.493, 14.415, 15.859], [-7.014, 15.225, 15.812], [-10.542, 16.041, 15.57], [-13.805, 16.608, 15.865], [-4.029, 17.99, 15.838], [-7.589, 18.787, 15.848], [-11.054, 19.35, 15.908], [-4.51, 12.74, 18.766], [-1.717, 15.578, 18.691], [-5.214, 16.243, 18.758], [-8.686, 16.922, 18.686], [-12.116, 17.611, 18.811], [-7.897, 13.469, 18.798], [-11.328, 14.181, 18.735], [-9.281, 20.384, 18.84], [-6.412, 11.939, 21.628], [-3.647, 14.704, 21.628], [-7.103, 15.396, 21.628], [-10.559, 16.087, 21.628], [-14.016, 16.778, 21.628], [-4.338, 18.161, 21.628], [-7.794, 18.852, 21.628], [-11.25, 19.543, 21.628], [-4.338, 12.63, 24.47], [-1.573, 15.396, 24.47], [-5.029, 16.087, 24.47], [-8.485, 16.778, 24.47], [-11.942, 17.469, 24.47], [-7.794, 13.322, 24.47], [-11.25, 14.013, 24.47], [-9.177, 20.234, 24.47]]}, "work_of_adhesion_is_capped": "The calculated work to part is larger than the metal's own work of cohesion, so the work of adhesion is the latter. The work to part is the interface's, and a margin of under about 0.1 J/m² doesn't settle which would break first.", "run_times": ["search of a film's placings with PET-MAD (104 atoms): 79 s on 16 vCPUs (AMD EPYC).", "r²SCAN+rVV10 relaxation of a slab, 5 runs (32 to 104 atoms): 33 to 354 s each on 16 vCPUs (AMD EPYC, Intel Xeon)."]}